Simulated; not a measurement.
{"formula": "Rb2Li2ThTe4", "space_group": "C2/m", "property": "refractive index and optical absorption", "method": {"name": "r²SCAN+rVV10 by independent particles, moved to HSE06's gap, without excitons, local fields, phonons or spin–orbit coupling", "program": "dft", "known_error": "In our tests on 54 crystals with direct gaps over 1.2 eV, it missed the refractive index measured below the gap by 3% on average, while Abbe numbers were about a quarter too high, and absorption near the edge was often only half the measured."}, "notes": ["If p, d or f levels of Te form a band edge, spin–orbit coupling mixes them, which can brighten a weak or forbidden transition, though not one that parity forbids, and can shrink the spread between polarisations.", "The onsets share the error of HSE06's gap. In our tests on 150 semiconductors to which it gave 1 to 4 eV, HSE06 missed the measured gap by 0.3 eV on average, and was up to about 1 eV too narrow in ionic ones.", "The remaining notes are on the crystal's structure and ground state.", "The gap in r²SCAN+rVV10 is typically 20 to 30% too narrow, by our tests.", "With spin–orbit coupling a gap in r²SCAN+rVV10 is usually too narrow, so it needn't be nearer the real one than the gap without."], "caution": "Some of these results are doubtful; see the notes after them.", "structure": {"cell": {"a": 16.739, "b": 4.603, "c": 8.503, "beta": 109.98}, "sites": [["Rb", "4i", 0.1375, 0, 0.5643], ["Li", "4i", 0.3177, 0, 0.0115], ["Th", "2a", 0, 0, 0], ["Te", "4i", 0.1973, 0, 0.1775], ["Te", "4i", 0.4835, 0, 0.2407]], "relaxed_in": "r²SCAN+rVV10", "starting_structure": "a calculated one from the Alexandria database"}, "values": {"refractive_index_at_long_wavelengths": 2.4, "electronic_permittivity": 5.74, "refractive_index_at_589_nm": 2.69, "refractive_index_at_589_nm_by_polarisation": {"at 32° from c": 2.64, "at 12° from a": 2.67, "along b": 2.77}, "birefringence_at_long_wavelengths": 0.104, "birefringence_at_589_nm": 0.137, "abbe_number": null, "onset_of_direct_absorption_at_1_per_μm_eV": 2.29, "onset_above_band_gap_eV": 0.23, "onset_of_direct_absorption_at_10_per_μm_eV": 3.05, "direct_absorption_at_589_nm_per_μm": 0.12, "efficiency_of_an_ideal_solar_cell_0.5_μm_thick_by_direct_absorption_percent": 16.2}, "ground_state": {"method": "r²SCAN+rVV10", "program": "dft", "energy_above_hull_meV_per_atom": 0, "magnetic_order": "none"}, "notes_on_the_results": {"notes": ["Every transition is moved up by 0.24 eV, which makes the least direct gap 2.06 eV, as in HSE06. That is also its band gap.", "The transition across r²SCAN+rVV10's least direct gap, at Γ, is weak: its Kane energy 2|p|²/m is 0.09 eV, as a mean over polarisations. The first transition at that point whose mean Kane energy is 1 eV or more lies 0.72 eV higher.", "Some polarisation reaches 1 per μm at 2.22 eV, and at 2.99 eV all of them do, a spread of 0.77 eV. The first polarisation lies nearly perpendicular to the ab plane and the last perpendicular to the bc plane, 77° apart.", "Up to 9 eV, the mean ε₂, smoothed by 0.1 eV, has peaks of 9.3 at 3.8 eV and 8.7 at 5.9 eV.", "Light of 589 nm lies above the direct gap, so the index there is the real part of a complex one, which we haven't tested and which can change fast with the wavelength. The mean index rises by 0.2484 from 656 to 486 nm, for an Abbe number of 6.8, which doesn't count, since the crystal absorbs at or near those wavelengths.", "Sunlight (AM1.5G) offers 13.3 mA/cm² above the band gap of 2.06 eV, of which a film 500 nm thick on a mirror, with no reflection at its front, absorbs 10.0. With only the radiative loss of a perfect absorber with that gap, a film's efficiency would be 16.2%.", "Spin–orbit coupling, which is left out, narrows the least direct gap by 0.22 eV, and may move the onsets by as much. The absorption at 589 nm could then be much stronger."]}, "run_times": {"this_property": ["HSE06 single point with band energies (9 atoms, 36 k-points, bands at 4 k-points): 16 s on 16 vCPUs (AMD EPYC).", "r²SCAN+rVV10 single point with independent-particle optics (9 atoms, 60 k-points, 30-point k-mesh for the optics, 115 bands, k·p interpolation between the k-points): 53 s on 4 vCPUs (AMD EPYC).", "r²SCAN+rVV10 single point with independent-particle optics (9 atoms, 60 k-points, 1 k-point for the optics, 31 empty bands): 28 s on 4 vCPUs (AMD EPYC).", "Together these used 9.7 vCPU-minutes."]}}